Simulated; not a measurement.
{"formula": "BaB2O3(OH)2", "space_group": "P2/c", "property": "orbital make-up of the electronic states", "method": {"name": "r²SCAN, with Löwdin's projections of the states", "program": "our DFT code", "known_error": "In our tests on 61 crystals, our DFT code and VASP agreed within 0.05 eV on a centre and 1 point on a share nine times in ten, but another choice of orbitals often changes a share by 10 to 60% of itself, and typically moves a centre by 0.1 eV, or by 0.3 for an early metal's d and 0.7 for a metal's p."}, "notes": ["Our DFT code projects the states on free atoms' orbitals, made orthogonal by Löwdin's method, and our own script averages over energy, so counts and shares are approximate.", "A shell's centre is the mean energy of the middle 80% of its filled states, over all its element's atoms, and its marks are the means around their 10% and 90% points. Its count includes its share of the bonds, so a formally empty shell has one too.", "What a shell has below the lowest energy that is counted, as in the 2s bands of N, O and F, is left out, so its count can be short.", "Energies are from the valence-band top, and states are counted down to −12 eV, or −17 for Ba 5p. A shell may have gaps between its marks, so its centre is a mean and needn't be a level. Weight in a distant band can pull a mark far out, and the centre too.", "The shares of the highest filled and the lowest empty state are means over any states that are degenerate with them. Those within 0.3 eV can differ, since a flatter band nearby can outweigh that state.", "The empty d shell of Ba is projected on for the shares, and not for the counts.", "The d shell of Ba is wide enough to take in part of the neighbours' states, so its weight in the filled states can be too high.", "These states are calculated without spin–orbit coupling, which would split Ba 5p.", "The remaining notes are on the crystal's structure and ground state.", "The gap in r²SCAN is typically 20 to 30% too narrow, by our tests."], "caution": "Some of these results are doubtful; see the notes after them.", "values": {"filled_shells": {"Ba 5p": {"electrons_per_atom": 5.9, "centre_eV": -10.85, "lower_mark_eV": -11.1, "upper_mark_eV": -9.5}, "H 1s": {"electrons_per_atom": 0.4, "centre_eV": -6.98, "lower_mark_eV": -9.1, "upper_mark_eV": -4.2}, "B 2p": {"electrons_per_atom": 1.1, "centre_eV": -5.83, "lower_mark_eV": -8.1, "upper_mark_eV": -3.1}, "O 2p": {"electrons_per_atom": 5.0, "centre_eV": -3.45, "lower_mark_eV": -7.8, "upper_mark_eV": -1.0}}, "shares_within_0.3_eV_of_the_valence_band_top_percent": {"O 2p": 96, "Ba 5d": 2, "the rest": 1}, "shares_within_0.3_eV_of_the_conduction_band_bottom_percent": {"H 1s": 12, "Ba 5d": 11, "O 2p": 5, "B 2p": 1, "the rest": 71}, "shares_of_the_highest_filled_state_percent": {"O 2p": 97, "Ba 5d": 1, "the rest": 1}, "shares_of_the_lowest_empty_state_percent": {"H 1s": 11, "Ba 5d": 7, "O 2p": 3, "the rest": 78}}, "structure": {"cell": {"a": 6.975, "b": 7.158, "c": 11.878, "beta": 91.01}, "sites": [["Ba", "2e", 0, 0.1262, 0.25], ["Ba", "4g", 0.318, 0.2753, 0.553], ["H", "4g", 0.1179, 0.3822, 0.0915], ["H", "4g", 0.3615, 0.0548, 0.8802], ["H", "4g", 0.3544, 0.1143, 0.1058], ["B", "2e", 0, 0.6388, 0.25], ["B", "2f", 0.5, 0.1891, 0.25], ["B", "4g", 0.1758, 0.2627, 0.9338], ["B", "4g", 0.3367, 0.4982, 0.3019], ["O", "2f", 0.5, 0.5928, 0.25], ["O", "4g", 0.0352, 0.2337, 0.8456], ["O", "4g", 0.0737, 0.2807, 0.0431], ["O", "4g", 0.1661, 0.4822, 0.7273], ["O", "4g", 0.2922, 0.084, 0.948], ["O", "4g", 0.3013, 0.42, 0.9151], ["O", "4g", 0.3829, 0.0564, 0.178], ["O", "4g", 0.3784, 0.2985, 0.3222]], "relaxed_in": "r²SCAN", "starting_structure": "a measured one from the Crystallography Open Database"}, "ground_state": {"method": "r²SCAN", "program": "our DFT code", "energy_above_hull_meV_per_atom": 0, "magnetic_order": "none"}, "notes_on_the_results": {"notes": ["The highest energy at which Ba 5p holds most of the states is −10.60 eV, and the next band begins 1.30 eV above that.", "The rest of the states lies in shells that aren't named, such as most elements' outer s, or in no orbital, as between the atoms. At the conduction-band bottom it is so large that the named shells are a poor description. Most metals' empty p shells aren't projected on, so their neighbours' counts and shares take in part of that weight."]}, "run_times": {"this_property": ["Our DFT code, r²SCAN single point with density of states, 2 runs (60 atoms, 48 k-points, 320-point k-mesh for the density of states): 2.4 min each on 16 vCPUs (AMD EPYC).", "Of these, the runs added for the analysis of the shells (methods run: r²SCAN) used 38 vCPU-minutes.", "Of these, the runs added for the analysis of the band edges (methods run: r²SCAN) used 38 vCPU-minutes.", "A calculation may also rest on runs that weren't added for it."]}}